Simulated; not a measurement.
{"formula": "K5AgSb2", "space_group": "R-3m", "property": "spin–orbit splittings at the band edges", "method": {"name": "r²SCAN with spin–orbit coupling", "program": "dft", "known_error": "In our tests on 11 semiconductors with no atom heavier than tellurium, r²SCAN's split-off energies were typically 5% under the measured ones (in Carrier and Wei, arXiv:cond-mat/0403409), while its gaps are usually too narrow, and its spin splittings have had only one test against measurement (Sakano et al., arXiv:1205.3005)."}, "notes": ["The bands, and so the gap, were made self-consistent with spin–orbit coupling, with no atom moved.", "The crystal has an inversion, which with time reversal keeps every level twofold, so no band's spins are split.", "Coordinates of k are in the reciprocal axes of the conventional cell.", "The remaining notes are on the crystal's structure and ground state.", "The gap in r²SCAN+rVV10 is typically 20 to 30% too narrow, by our tests.", "With spin–orbit coupling a gap in r²SCAN+rVV10 is usually too narrow, so it needn't be nearer the real one than the gap without."], "structure": {"cell": {"a": 5.915, "c": 28.812}, "sites": [["K", "3a", 0, 0, 0], ["K", "6c", 0, 0, 0.131], ["K", "6c", 0, 0, 0.2833], ["Ag", "3b", 0, 0, 0.5], ["Sb", "6c", 0, 0, 0.4077]], "relaxed_in": "r²SCAN+rVV10", "starting_structure": "a calculated one from the Open Quantum Materials Database"}, "values": {"r²SCAN_gap_without_the_coupling_eV": 1.34, "r²SCAN_gap_with_the_coupling_eV": 1.19, "valence_top_at": "zone-boundary point k = (0, 0, 1.5)", "conduction_bottom_at": "Γ", "valence_spin_splitting_meV": 0, "valence_spin_splitting_coefficient_α_eV_Å": 0, "conduction_spin_splitting_meV": 0, "conduction_spin_splitting_coefficient_α_eV_Å": 0}, "ground_state": {"method": "r²SCAN+rVV10", "program": "dft", "energy_above_hull_meV_per_atom": 0, "magnetic_order": "none"}, "notes_on_the_results": {"notes": ["Without the coupling, neither edge is a threefold level that lies clear of the other bands, so no split-off energy is given."]}, "run_times": {"this_property": ["r²SCAN single point, 2 runs (8 atoms): 10 s (32 k-points) and 15 s (196 k-points) on 4 vCPUs (Intel Xeon).", "r²SCAN single point with band energies, 2 runs (8 atoms, 32 k-points): 12 s (bands at 6 k-points) and 20 s (bands at 39 k-points) on 4 vCPUs (Intel Xeon).", "r²SCAN+SOC single point with band energies (8 atoms, 32 k-points, with a search for the band edges over many further k-points): 5 s on 16 vCPUs (AMD EPYC).", "Together these used 5.1 vCPU-minutes."]}}